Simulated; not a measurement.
{"molecule": "MgCl(NiPr2)", "what": "The cross section and rate for the ionisation of chloro(diisopropylamido)magnesium by electrons, with its polarisability, in the gas", "formula": "C6H14ClMgN", "ligands": {"NiPr2": "diisopropylamido"}, "about": "Each species is calculated as one molecule in vacuum, in its lowest form found. Molecules are chosen to fill series, and some have never been made.", "series": ["The ions of MCl(NiPr2), in the gas", "The ions of MgClX, in the gas"], "method": {"structure": "The lowest form found of the neutral, a singlet, from starts that the learned potential OrbMol-v2 proposed. It was relaxed in ωB97X-D3(BJ), in PySCF.", "cross_section": "The binary-encounter-Bethe (BEB) model of Kim and Rudd (Phys. Rev. A 50, 3954), a formula with no fitted constant, on the binding and kinetic energies of Hartree–Fock orbitals from PySCF 2.15.1. Those are in def2-TZVP. The level with the largest share (99%) of the orbital that ωB97X-D3(BJ)'s ion lacks is moved to ωB97M-V's vertical ionisation energy, as is any that lies above that, and the others keep Hartree–Fock's energies, which are often too deep. The rates depend strongly on those levels, so they're rougher than the peak. It's the total over all the ions that a collision gives, but leaves out excitation followed by autoionisation. Orbitals of like energies are listed together. Atoms beyond Ne have that basis uncontracted, and SBKJC core potentials, after Huo and Kim (Chem. Phys. Lett. 319, 576). Ionisation from those cores is left out.", "on_G₀W₀'s_levels": "The same sum, on ωB97X-D3(BJ)'s orbitals in that basis, with their binding energies from PySCF's G₀W₀ (density-fitted, by analytic continuation), and with no level moved. Each estimates a band of the photoelectron spectrum, without spin–orbit coupling, though beyond about 20 eV a real band often breaks up into satellites. Levels that DFT puts deeper than 40 eV only keep DFT's energies, and are marked so. A level's make-up is Löwdin's, in the free atoms' orbitals.", "dipole_and_polarisability": "ωB97M-V without its VV10 term, in PySCF, with all electrons in x2c-TZVPPall and diffuse functions. The polarisability is the electronic part alone, from the dipole in small static fields."}, "checks_against_measurements": ["On 13 measured peak cross sections of main-group molecules (etchants, CO2 and halides of Si, Ga, Ge and Sn), BEB on Hartree–Fock's levels is off by a mean of 1.54 Å² (20.6%), and it misses the limits that were set beforehand (20% in values, 50% in their differences, and 85% of those with the right sign). Its mean signed error is -9.8%, and its largest is 3.71 Å². Its differences between related molecules are 38% off, and 10 of the 11 that are clearly not zero have the right sign. On those 13, BEB on G₀W₀'s levels is off by 22.7%, and misses the limits too. On 7 more (alcohols, oxides of nitrogen and C2H2), which are too few to judge, the two are off by 12.5% and 20.6%, or 16.1% and 19.5% with a rough value for SiMe4.", "The rates, and the cross sections away from the peak, aren't checked.", "On 240 measured photoelectron bands up to 20 eV, of 50 small closed-shell molecules with no metal (matched in order), G₀W₀ is off by a mean of 0.24 eV (1.6%) and at most 1.0 eV, which passes the limit of 3% that was set beforehand. On 58 measured first bands of closed shells, many with heavy atoms, G₀W₀ is off by a mean of 0.15 eV (1.3%) and at most 0.5 eV, which passes the limit of 3% that was set beforehand. Radicals' aren't checked.", "On 16 measured polarisabilities (of hydrides, halides, three metallocenes and OsO4), ωB97M-V is off by a mean of 0.31 Å³ (3.6%), which passes the limit of 6% that was set beforehand, as do its trends. It had no case like this one, so this counts as unchecked."], "vertical_ionisation_energy_eV": {"ωB97M-V": 7.55, "PBE0-D3(BJ)": 7.39, "r²SCAN-D4": 7.34, "B2GP-PLYP-D3(BJ)": 7.56}, "Hartree–Fock_orbitals_[binding_eV,kinetic_eV,electrons]": [[8.8, 40.5, 2, "moved to the ionisation energy"], [11.4, 39.2, 2], [11.7, 21.7, 4], [12.7, 39.1, 2], [12.9, 23.8, 2], [13.0, 30.0, 2], [13.6, 30.7, 4], [13.8, 33.4, 2], [14.9, 27.4, 6], [15.4, 27.6, 2], [16.1, 28.4, 2], [16.9, 26.7, 4], [18.0, 26.2, 2], [20.2, 34.5, 2], [22.0, 36.2, 2], [25.5, 34.7, 4], [26.4, 40.8, 2], [28.0, 14.3, 2], [29.0, 35.8, 2], [32.1, 42.8, 2], [305.6, 435.9, 12], [421.6, 601.9, 2]], "BEB_cross_section_Å²": {"8 eV": 0.0964, "10 eV": 0.549, "12 eV": 1.07, "15 eV": 3.24, "20 eV": 8.5, "30 eV": 16.1, "50 eV": 22.4, "70 eV": 23.6, "100 eV": 22.8, "200 eV": 17.9, "500 eV": 10.4, "1000 eV": 6.28}, "its_peak": {"eV": 72, "Å²": 23.6}, "BEB_rate_coefficient_for_Maxwellian_electrons_m³_per_s": {"kT = 2 eV": {"value": 7.7e-16, "with_the_methods'_highest_and_lowest_ionisation_energies": [7.7e-16, 8.5e-16]}, "kT = 3 eV": {"value": 5.2e-15, "with_the_methods'_highest_and_lowest_ionisation_energies": [5.2e-15, 5.5e-15]}, "kT = 5 eV": {"value": 3.2e-14, "with_the_methods'_highest_and_lowest_ionisation_energies": [3.2e-14, 3.2e-14]}, "kT = 10 eV": {"value": 1.6e-13, "with_the_methods'_highest_and_lowest_ionisation_energies": [1.6e-13, 1.6e-13]}}, "on_G₀W₀'s_levels": {"G₀W₀_levels_[binding_eV,kinetic_eV,electrons,make-up]": [[7.8, 41.1, 2, "75% N 2p"], [10.4, 40.1, 2, "43% N 2p, 26% C 2p"], [11.2, 21.8, 4, "98% Cl 3p"], [11.8, 39.8, 2, "65% C 2p"], [12.2, 27.7, 2, "36% C 2p, 35% Cl 3p"], [12.3, 27.0, 2, "49% Cl 3p, 28% C 2p"], [12.7, 31.3, 4, "55% C 2p, 36% H 1s"], [12.9, 34.2, 2, "59% C 2p, 28% H 1s"], [14.0, 28.1, 6, "61% C 2p, 33% H 1s"], [14.5, 28.8, 2, "56% C 2p, 36% H 1s"], [15.0, 28.9, 2, "62% C 2p, 23% H 1s"], [15.7, 27.2, 4, "66% C 2p, 24% H 1s"], [16.5, 26.6, 2, "61% C 2p, 20% H 1s"], [18.2, 34.8, 2, "40% C 2p, 27% H 1s"], [19.7, 37.2, 2, "32% C 2s, 29% H 1s"], [22.5, 35.7, 4, "48% C 2s, 33% H 1s"], [23.0, 41.6, 2, "36% C 2s, 23% H 1s"], [23.7, 14.4, 2, "95% Cl 3s"], [25.1, 36.6, 2, "60% C 2s, 21% H 1s"], [27.2, 43.1, 2, "40% C 2s, 32% N 2s"], [279.7, 435.5, 12, "99% C 1s", "DFT's"], [390.7, 601.4, 2, "100% N 1s", "DFT's"]], "BEB_cross_section_Å²": {"8 eV": 0.0348, "10 eV": 0.447, "12 eV": 1.2, "15 eV": 4.13, "20 eV": 10.2, "30 eV": 18.6, "50 eV": 25.2, "70 eV": 26.3, "100 eV": 25.2, "200 eV": 19.6, "500 eV": 11.3, "1000 eV": 6.8}, "its_peak": {"eV": 70, "Å²": 26.3}, "BEB_rate_coefficient_for_Maxwellian_electrons_m³_per_s": {"kT = 2 eV": 8.3e-16, "kT = 3 eV": 6e-15, "kT = 5 eV": 3.7e-14, "kT = 10 eV": 1.9e-13}, "agreement": "Its first level, at 7.82 eV, is 4% above ωB97M-V's vertical ionisation energy. Its peak is 11% above that on Hartree–Fock's levels, and its rate at kT = 3 eV is 16% above theirs."}, "in_ωB97M-V": {"dipole_moment_D": 2.95, "mean_polarisability_Å³": 17.9}, "atoms_in_ωB97X-D3(BJ)_Å": "Mg 0.000 0.000 0.000; Cl 0.427 1.911 0.974; C -1.109 -2.197 -3.164; C 0.055 -1.891 -2.214; C 0.816 -0.649 -2.680; N -0.363 -1.652 -0.845; C -1.062 -2.708 -0.137; C -0.241 -3.995 0.003; C -1.438 -2.160 1.241; H -0.753 -2.348 -4.196; H -1.832 -1.364 -3.160; H -1.644 -3.110 -2.862; H 0.764 -2.744 -2.268; H 1.690 -0.455 -2.030; H 1.198 -0.742 -3.708; H 0.151 0.238 -2.668; H -2.011 -2.970 -0.650; H 0.007 -4.422 -0.981; H 0.706 -3.788 0.529; H -0.795 -4.764 0.567; H -1.996 -2.885 1.852; H -0.525 -1.898 1.814; H -2.076 -1.261 1.147", "run_times": ["ωB97X-D3(BJ) relaxations of a neutral species, with its vibrations, and its single points in four functionals and with spin–orbit coupling, and its ions at that structure, its Hartree–Fock orbitals and its dipole in small fields, in PySCF (23 atoms): 1,301 s on 8 vCPUs (AMD EPYC).", "ωB97X-D3(BJ) single points of a neutral and its cation, with the neutral's Hartree–Fock orbitals and G0W0 levels, in PySCF (23 atoms): 283 s on 8 vCPUs (Intel Xeon)."]}